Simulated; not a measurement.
{"formula": "La2CuInS5", "space_group": "Cmc2_1", "property": "effective masses", "method": {"name": "r²SCAN without spin–orbit coupling or phonons, as the bare bands' conductivity masses, averaged over each edge's carriers at 300 K", "program": "The DFT code and BoltzTraP2 26.3.1"}, "notes": ["A carrier's mass is the harmonic mean over directions.", "The distance to the next band is the least at one k-point, among the states within 0.1 eV of the edge.", "The remaining notes are on the crystal's structure and ground state.", "r²SCAN puts Cu's and Ag's filled d levels too high, so such a compound's gap is typically 0.6 to 1.1 eV too narrow, and can close."], "caution": "Some of these results are doubtful; see the notes after them.", "structure": {"cell": {"a": 3.96, "b": 16.646, "c": 11.745}, "sites": [["La", "4a", 0, 0.1114, 0], ["La", "4a", 0, 0.1233, 0.3857], ["Cu", "4a", 0, 0.4991, 0.7077], ["In", "4a", 0, 0.1922, 0.6852], ["S", "4a", 0, 0.0423, 0.6334], ["S", "4a", 0, 0.2901, 0.0308], ["S", "4a", 0, 0.3019, 0.3372], ["S", "4a", 0, 0.3532, 0.6877], ["S", "4a", 0, 0.4984, 0.4019]], "relaxed_in": "r²SCAN", "starting_structure": "a calculated one from the Alexandria database"}, "values": {"electron_mass_mₑ": 0.35, "electron_masses_by_direction_mₑ": {"along a": 0.27, "along b": 0.31, "along c": 0.63}, "electron_density_of_states_mass_mₑ": 0.36, "effective_density_of_conduction_states_at_300_K_per_cm3": 5.5e+18, "conduction_bottom_at": "Γ", "distance_to_the_next_conduction_band_eV": 0.38, "hole_mass_mₑ": 0.9, "hole_masses_by_direction_mₑ": {"along a": 0.4, "along c": 1.3, "along b": 22}, "hole_density_of_states_mass_mₑ": 1.6, "effective_density_of_valence_states_at_300_K_per_cm3": 5.1e+19, "valence_top_at": "Γ", "distance_to_the_next_valence_band_eV": 0.2}, "ground_state": {"method": "r²SCAN", "program": "dft", "energy_above_hull_meV_per_atom": 40, "magnetic_order": "none"}, "notes_on_the_results": {"notes": ["The gap of these bands, 0.49 eV, is well under HSE06's with spin–orbit coupling, 1.06, so a light band's mass is probably too light.", "The remaining notes are on the crystal's structure and ground state.", "The crystal lies 40 meV per atom above another structure of this formula, one from the Materials Project in space group Pnma."], "on_the_method": {"known_error": "These bands' gap is far from HSE06's, which our tests don't cover, and a light band's mass can then be off by a factor of two or more."}}, "run_times": {"this_property": ["r²SCAN single point with band energies, 6 runs (18 atoms, 81 k-points): from 15 s (bands at 34 k-points) to 58 s (bands at 320 k-points) on 16 vCPUs (AMD EPYC), summing to 4.0 min.", "BoltzTraP2, band interpolation and Boltzmann transport (18 atoms, 6 bands, 500 irreducible k-points): 13 s on 4 vCPUs (AMD EPYC).", "Together these used 64 vCPU-minutes."]}}